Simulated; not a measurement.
{"formula": "Ba2Au2Ge", "space_group": "C2/m", "property": "electric field gradients and quadrupole couplings", "method": {"name": "r²SCAN", "program": "dft", "known_error": "These runs use's own PAW data, which differ from the ground state's."}, "notes": ["The gradients are for atoms at rest. Vzz is the tensor's principal value of largest size. A coupling is the size of eQVzz/h, for the isotope's tabulated quadrupole moment Q (Stone, IAEA, INDC(NDS)-0833, 2021). A site's number counts its element's sites in the structure's order.", "Spin–orbit coupling is left out, which can move the gradients at and beside Au. In our tests it moved some heavy elements' by next to nothing, and Bi's in Bi₂Se₃ by over half."], "caution": "Some of these results are doubtful; see the notes after them.", "structure": {"cell": {"a": 12.234, "b": 4.536, "c": 12.269, "beta": 115.02}, "sites": [["Ba", "4i", 0.0941, 0, 0.3978], ["Ba", "4i", 0.2998, 0, 0.8659], ["Au", "4i", 0.0335, 0, 0.903], ["Au", "4i", 0.3722, 0, 0.3729], ["Ge", "4i", 0.4375, 0, 0.1793]], "relaxed_in": "r²SCAN", "starting_structure": "a calculated one from the Alexandria database"}, "values": {"sites": {"Ba1": {"Vzz_1e21_V_per_m2": 7.92, "asymmetry": 0.14, "isotope": "137Ba", "quadrupole_coupling_size_MHz": 45.2, "highest_NQR_line_MHz": 22.7}, "Ba2": {"Vzz_1e21_V_per_m2": -9.11, "asymmetry": 0.03, "isotope": "137Ba", "quadrupole_coupling_size_MHz": 52.0, "highest_NQR_line_MHz": 26.0}, "Au1": {"Vzz_1e21_V_per_m2": 36.1, "asymmetry": 0.71, "Vzz_axis": "at 90° to its shortest bond (to Ge)", "isotope": "197Au", "quadrupole_coupling_size_MHz": 477, "highest_NQR_line_MHz": 258}, "Au2": {"Vzz_1e21_V_per_m2": -33.0, "asymmetry": 0.4, "Vzz_axis": "towards a neighbouring Ge", "isotope": "197Au", "quadrupole_coupling_size_MHz": 436, "highest_NQR_line_MHz": 224}, "Ge": {"Vzz_1e21_V_per_m2": -8.39, "asymmetry": 0.32, "isotope": "73Ge", "quadrupole_coupling_size_MHz": 39.8, "highest_NQR_line_MHz": 6.57}}}, "ground_state": {"method": "r²SCAN", "program": "dft", "energy_above_hull_meV_per_atom": 46, "magnetic_order": "none"}, "notes_on_the_results": {"notes": ["By Löwdin's projections in the DFT code, Au1's d orbitals hold 9.63 electrons, and dxy + dx²−y² − (dxz + dyz)/2 − dz² is −0.07, with z along the axis of Vzz; Au2's d orbitals hold 9.72 electrons, and dxy + dx²−y² − (dxz + dyz)/2 − dz² is +0.04, with z along the axis of Vzz. These counts move charge from anions to cations, so they compare only between sites with like neighbours, and to about 0.03 electron. A positive imbalance makes Vzz more positive, but uneven p orbitals, which aren't counted, often outweigh it.", "The gradient at Au1 and Au2 is less sure than the known error says. Those of linear gold(I) were 11 to 38% too small, and those of square-planar gold(III) up to 1.9 mm/s off, most of all where the measured one is near zero.", "At Ba1, Ba2 and Ge, a coarser mesh of k-points may change the gradient by up to a quarter, or by 0.04 × 10²¹ V/m² where it is small."]}, "run_times": {"this_property": ["r²SCAN single point with electric field gradients (10 atoms, 1,512 k-points): 74 s on 16 vCPUs (Intel Xeon).", "r²SCAN single point with electric field gradients on a coarser k-mesh as a check (10 atoms, 588 k-points): 59 s on 4 vCPUs (Intel Xeon).", "r²SCAN single point (10 atoms, 384 k-points): 24 s on 16 vCPUs (AMD EPYC).", "Together these used 30 vCPU-minutes."]}}